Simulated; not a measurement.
{"formula": "Rh5CuZn4", "space_group": "P4/mmm", "property": "plasma frequency and Fermi velocity", "method": {"name": "r²SCAN", "program": "The DFT code and BoltzTraP2 26.3.1", "known_error": "In our tests on 28 metals, its plasma frequencies missed the measured ones by 13% in the median and were mostly too high, most of all in the magnets Fe and FeSn, at 1.7 and 2.6 times the measured."}, "notes": ["BoltzTraP2 interpolated the bands from 2530 irreducible k-points. The sums over the Fermi surface are at 300 K, without spin–orbit coupling. The plasma frequency is Drude's, unscreened. All electrons are taken to have one mean free path λ, which isn't calculated. Correlations that make electrons heavier are left out.", "These are the figures of the magnetic order that is given, and can change much with that order."], "caution": "The crystal's structure or ground state is in some doubt; see the notes after the results.", "values": {"plasma_frequency_eV": 6.08, "rms_fermi_velocity_1e5_m_per_s": 4.88, "resistivity_times_mean_free_path_1e-16_ohm_m2": 7.7, "lowest_plasma_frequency_eV": 5.02, "highest_plasma_frequency_eV": 6.54, "resistivity_times_mean_free_path_along_best_axis_1e-16_ohm_m2": 6.51, "resistivity_times_mean_free_path_along_worst_axis_1e-16_ohm_m2": 12.1, "spin_polarisation_of_current_percent": 13}, "structure": {"cell": {"a": 2.978, "c": 14.884}, "sites": [["Rh", "1a", 0, 0, 0], ["Rh", "2g", 0, 0, 0.2009], ["Rh", "2g", 0, 0, 0.4024], ["Cu", "1d", 0.5, 0.5, 0.5], ["Zn", "2h", 0.5, 0.5, 0.1004], ["Zn", "2h", 0.5, 0.5, 0.3016]], "relaxed_in": "r²SCAN", "starting_structure": "a calculated one from the Alexandria database"}, "ground_state": {"method": "r²SCAN", "program": "dft", "energy_above_hull_meV_per_atom": 39, "magnetic_order": "ferromagnetic", "kind_of_order_is_decided_in_this_method": false}, "notes_on_the_results": {"notes": ["The plasma frequency is 6.54 eV in the ab plane and 5.02 along c, with a root mean square of 6.08.", "The resistivity times λ is 6.51 × 10⁻¹⁶ Ω m² in the ab plane and 12.1 along c, with a harmonic mean of 7.70.", "The mean plasma frequency is 4.57 eV for the majority spin and 4.00 eV for the minority spin, which add in squares. In these sums the two spins have 0.24 and 0.54 states per eV and atom, with root-mean-square velocities of 6.59 and 3.87 × 10⁵ m/s. With one relaxation time, the current's spin polarisation is 13%, in favour of the majority spin.", "The remaining notes are on the crystal's structure and ground state.", "The magnetic order is undecided, since the lowest states are too close to rank with confidence. DFT often gives a metal weak moments that the real one lacks, so this one's may not be real.", "The ground state leaves out spin–orbit coupling, which is strong on Rh, and can change or remove the moments, and with them the order and any gap."]}, "run_times": {"this_property": ["r²SCAN single point with band energies, 14 runs (10 atoms, 676 k-points, spin-polarised): from 20 s (bands at 77 k-points) to 57 s (bands at 156 k-points) on 16 vCPUs, summing to 7.7 min.", "BoltzTraP2, band interpolation and Boltzmann transport, 5 runs (10 atoms): from 16 s (26 bands, 77 irreducible k-points) to 62 s (26 bands, 2,530 irreducible k-points) on 4 vCPUs (AMD EPYC), summing to 2.2 min.", "Together these used 2.2 vCPU-hours."]}}